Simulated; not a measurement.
{"formula": "LiAgP2", "space_group": "Cc", "property": "spin–orbit splittings at the band edges", "method": {"name": "r²SCAN with spin–orbit coupling", "program": "dft", "known_error": "In our tests on 11 semiconductors with no atom heavier than tellurium, r²SCAN's split-off energies were typically 5% under the measured ones (in Carrier and Wei, arXiv:cond-mat/0403409), while its gaps are usually too narrow, and its spin splittings have had only one test against measurement (Sakano et al., arXiv:1205.3005)."}, "notes": ["The bands, and so the gap, were made self-consistent with spin–orbit coupling, with no atom moved.", "Coordinates of k are in the reciprocal axes of the conventional cell."], "caution": "The crystal's structure or ground state is in some doubt; see the notes after the results.", "structure": {"cell": {"a": 6.886, "b": 9.22, "c": 5.457, "beta": 124.29}, "sites": [["Li", "4a", 0, 0.2398, 0], ["Ag", "4a", 0.235, 0.0799, 0.7286], ["P", "4a", 0.1631, 0.3955, 0.4969], ["P", "4a", 0.3074, 0.3962, 0.9683]], "relaxed_in": "r²SCAN", "starting_structure": "a calculated one from the Open Quantum Materials Database"}, "values": {"r²SCAN_gap_without_the_coupling_eV": 0.27, "r²SCAN_gap_with_the_coupling_eV": 0.26, "valence_top_at": "near k = (0.03, 0.02, 0.02)", "conduction_bottom_at": "near k = (0.82, 0, −0.52)", "valence_spin_splitting_meV": 0, "valence_spin_splitting_coefficient_α_eV_Å": "under 0.05", "conduction_spin_splitting_meV": 0}, "ground_state": {"method": "r²SCAN", "program": "dft", "energy_above_hull_meV_per_atom": 82, "magnetic_order": "none"}, "notes_on_the_results": {"notes": ["Without the coupling, neither edge is a threefold level that lies clear of the other bands, so no split-off energy is given.", "Spins at the valence edge: the band's two branches lie within 1 meV of each other. Near Γ they have no splitting that is linear in k, or one with a coefficient under 0.05 eV Å. The fit gives about 0.017, which is too small to be resolved here.", "Spins at the conduction edge: the band's two branches lie within 1 meV of each other. The edge is a valley away from the k-points at which time reversal makes them meet, so it has no linear coefficient.", "The remaining notes are on the crystal's structure and ground state.", "The crystal's relaxation moved far from the starting structure.", "In r²SCAN, a gap as narrow as this crystal's is often half the real one, or less."]}, "run_times": {"this_property": ["r²SCAN+SOC single point with band energies (8 atoms, 105 k-points, with a search for the band edges over many further k-points): 32 s on 16 vCPUs (Intel Xeon)."]}}